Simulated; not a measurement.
{"formula": "Ca2WO5", "space_group": "P2_1/c", "property": "electronic permittivity and Born charges", "method": {"name": "HSE06 perturbation theory, with the ions held, on the structure from r²SCAN", "program": "dft", "known_error": "In our tests of HSE06 on 19 crystals without moments, the electronic permittivity was typically 2% from the measured one, and at worst 35% too low."}, "notes": ["Those differ slightly, which adds to the error of any difference between the runs, and can by itself fail a check.", "The indices and the reflectance, at normal incidence, hold well below the gap and above the vibrations, and the polarisability is by Clausius and Mossotti's relation. A single permittivity is a mean over directions, and the single index and the reflectance follow from the mean electronic permittivity. The principal indices are listed lowest first, and the birefringence is their spread.", "Tensors have x along a and y in the plane of a and b, and a Born tensor is that of the atom at its site's listed position, with a row for each direction of the field. An element's sites are numbered in the structure's order.", "The values leave out spin–orbit coupling.", "The remaining notes are on the crystal's structure and ground state.", "In a wide-gap oxide of Ti, V, Nb, Ta, Mo or W, the gap in r²SCAN is typically 0 to 15% below the measured edge of absorption, by our tests."], "caution": "Some of these results are doubtful; see the notes after them.", "structure": {"cell": {"a": 7.435, "b": 5.285, "c": 11.062, "beta": 109.11}, "sites": [["Ca", "4e", 0.1542, 0.0812, 0.3137], ["Ca", "4e", 0.3406, 0.5103, 0.1292], ["W", "2a", 0, 0, 0], ["W", "2b", 0.5, 0, 0], ["O", "4e", 0.0055, 0.229, 0.6126], ["O", "4e", 0.1139, 0.7033, 0.6457], ["O", "4e", 0.2511, 0.1277, 0.0003], ["O", "4e", 0.3929, 0.6926, 0.9276], ["O", "4e", 0.4438, 0.1538, 0.8332]], "relaxed_in": "r²SCAN", "starting_structure": "a calculated one from the Materials Project"}, "values": {"electronic_permittivity": 3.94, "refractive_index": 1.99, "principal_refractive_indices": [1.965, 1.989, 2.003], "birefringence": 0.038, "reflectance_below_the_gap": 0.109, "electronic_polarisability_Å3_per_formula_unit": 12.1, "electronic_permittivity_tensor": [[3.95, 0, 0.01], [0, 4.01, 0], [0.01, 0, 3.86]], "born_charges_e": [{"site": "Ca1", "mean": 2.61, "tensor": [[2.23, 0.04, 0.08], [0.01, 2.68, -0.07], [-0.02, 0.05, 2.91]]}, {"site": "Ca2", "mean": 2.53, "tensor": [[2.36, 0.05, -0.13], [-0.04, 2.85, -0.05], [-0.03, -0.32, 2.37]]}, {"site": "W1", "mean": 7.17, "tensor": [[8.08, 0.95, -0.08], [-0.16, 6.61, -0.3], [-0.02, 0.3, 6.82]]}, {"site": "W2", "mean": 7.29, "tensor": [[8.15, -0.65, 0.13], [0.46, 7.28, -0.23], [0.11, -0.29, 6.44]]}, {"site": "O1", "mean": -2.39, "tensor": [[-1.77, -0.52, 0.36], [-0.25, -2.84, 1.15], [0.19, 1.04, -2.57]]}, {"site": "O2", "mean": -2.38, "tensor": [[-1.87, -0.26, -0.25], [-0.2, -2.34, -1.19], [-0.1, -0.75, -2.94]]}, {"site": "O3", "mean": -2.77, "tensor": [[-5.47, -0.04, -0.05], [0.01, -1.7, 0.09], [0.04, 0.05, -1.13]]}, {"site": "O4", "mean": -2.38, "tensor": [[-1.89, -0.76, -0.26], [-0.49, -3.55, -0.94], [-0.17, -0.89, -1.71]]}, {"site": "O5", "mean": -2.44, "tensor": [[-1.72, -0.1, 0.23], [-0.04, -2.05, 0.83], [0.05, 0.73, -3.55]]}]}, "ground_state": {"method": "r²SCAN", "program": "dft", "energy_above_hull_meV_per_atom": 41, "magnetic_order": "none"}, "notes_on_the_results": {"notes": ["The field's k-mesh was a little too coarse. So HSE06's response is corrected by two thirds of the change that r²SCAN shows from that mesh to a converged one, since HSE06's electronic permittivity changed by about that share in our tests. Uncorrected, the mean electronic permittivity is 3.92.", "The structure's stability wasn't tested in HSE06. In r²SCAN a vibration at Γ is imaginary, at 103i cm⁻¹.", "The remaining notes are on the crystal's structure and ground state.", "Learned potentials relaxed some other structures of this formula and put them higher, and DFT didn't calculate them, so one may still be lower."]}, "run_times": {"this_property": ["HSE06 single point (32 atoms, 9 k-points): 19 s on 16 vCPUs (Intel Xeon).", "HSE06 DFPT permittivity and Born charges with their ground state (32 atoms, 9 k-points): 13 min on 16 vCPUs (Intel Xeon).", "r²SCAN DFPT permittivity and Born charges with their ground state (32 atoms, 9 k-points): 98 s on 16 vCPUs (Intel Xeon).", "r²SCAN DFPT permittivity and Born charges with their ground state (32 atoms, 24 k-points, further k-points of its own for the field's response): 62 s on 16 vCPUs (AMD EPYC).", "Together these used 4.3 vCPU-hours."]}}